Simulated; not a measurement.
{"formula": "BiAuTe", "space_group": "P3m1", "property": "Bader charges", "method": {"name": "r²SCAN+rVV10, with Bader's analysis of the density", "program": "our DFT code", "known_error": "In our tests on over 100 crystals, our DFT code's and VASP's mean charges of an element differed by 0.01 e in the median, and by about 0.3 e at most, in perchlorates, where our DFT code's match a calculation with all the electrons."}, "notes": ["A Bader charge is not an oxidation state: in a salt it's usually smaller, and in an alloy it also counts how the atoms share the space.", "Our own script averages the atoms' charges, and gives any maximum of the density on a bond between two like atoms of a non-metal or metalloid to those atoms.", "Electrons between the atoms, as in an electride, count as an atom's unless the density has a maximum there.", "The values leave out spin–orbit coupling."], "structure": {"cell": {"a": 4.213, "c": 5.228}, "sites": [["Bi", "1a", 0, 0, 0], ["Au", "1b", "1/3", "2/3", 0.2931], ["Te", "1c", "2/3", "1/3", 0.5802]], "relaxed_in": "r²SCAN+rVV10", "starting_structure": "a calculated one from the Alexandria database"}, "values": {"mean_charges_e": {"Bi": 0.67, "Au": -0.49, "Te": -0.19}, "mean_basin_volumes_Å3": {"Bi": 26.1, "Au": 24.2, "Te": 30.1}}, "ground_state": {"method": "r²SCAN+rVV10", "program": "our DFT code", "energy_above_hull_meV_per_atom": 43, "magnetic_order": "none"}, "run_times": {"this_property": ["Our DFT code, r²SCAN+rVV10 single point with Bader charges (3 atoms, 3,159 k-points): 30 s on 4 vCPUs (AMD EPYC)."]}}